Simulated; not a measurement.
{"molecule": "PEt", "what": "The cross section and rate for the ionisation of ethylphosphorus by electrons, with its polarisability, in the gas", "formula": "C2H5P", "ligands": {"Et": "ethyl"}, "about": "Each species is calculated as one molecule in vacuum, in its lowest form found. Molecules are chosen to fill series, and some have never been made.", "series": ["The ions of MEt, in the gas", "The ions of PX, in the gas", "The ions of PHₙEt, in the gas", "The ions of PEtₙ, in the gas"], "method": {"structure": "The lowest form found of the neutral, a triplet, from starts that the learned potential OrbMol-v2 proposed. It was relaxed in ωB97X-D3(BJ), in PySCF.", "cross_section": "The binary-encounter-Bethe (BEB) model of Kim and Rudd (Phys. Rev. A 50, 3954), a formula with no fitted constant, on the binding and kinetic energies of Hartree–Fock orbitals from PySCF 2.15.1. Those are in def2-TZVP. The level with the largest share (96%) of the orbital that ωB97X-D3(BJ)'s ion lacks is moved to ωB97M-V's vertical ionisation energy, as is any that lies above that, and the others keep Hartree–Fock's energies, which are often too deep. The rates depend strongly on those levels, so they're rougher than the peak. It's the total over all the ions that a collision gives, but leaves out excitation followed by autoionisation. Orbitals of like energies are listed together. Atoms beyond Ne have that basis uncontracted, and SBKJC core potentials, after Huo and Kim (Chem. Phys. Lett. 319, 576). Ionisation from those cores is left out.", "on_G₀W₀'s_levels": "The same sum, on ωB97X-D3(BJ)'s orbitals in that basis, with their binding energies from PySCF's G₀W₀ (density-fitted, by analytic continuation), and with no level moved. Each estimates a band of the photoelectron spectrum, without spin–orbit coupling, though beyond about 20 eV a real band often breaks up into satellites. Levels that DFT puts deeper than 40 eV only keep DFT's energies, and are marked so. A level's make-up is Löwdin's, in the free atoms' orbitals. Each spin has levels of its own, which only roughly stand for the ion's multiplets.", "dipole_and_polarisability": "ωB97M-V without its VV10 term, in PySCF, with all electrons in x2c-TZVPPall and diffuse functions. The polarisability is the electronic part alone, from the dipole in small static fields."}, "checks_against_measurements": ["On 13 measured peak cross sections of main-group molecules (etchants, CO2 and halides of Si, Ga, Ge and Sn), BEB on Hartree–Fock's levels is off by a mean of 1.54 Å² (20.6%), and it misses the limits that were set beforehand (20% in values, 50% in their differences, and 85% of those with the right sign). Its mean signed error is -9.8%, and its largest is 3.71 Å². Its differences between related molecules are 38% off, and 10 of the 11 that are clearly not zero have the right sign. On those 13, BEB on G₀W₀'s levels is off by 22.7%, and misses the limits too. On 7 more (alcohols, oxides of nitrogen and C2H2), which are too few to judge, the two are off by 12.5% and 20.6%, or 16.1% and 19.5% with a rough value for SiMe4.", "The rates, and the cross sections away from the peak, aren't checked.", "On 240 measured photoelectron bands up to 20 eV, of 50 small closed-shell molecules with no metal (matched in order), G₀W₀ is off by a mean of 0.24 eV (1.6%) and at most 1.0 eV, which passes the limit of 3% that was set beforehand. On 58 measured first bands of closed shells, many with heavy atoms, G₀W₀ is off by a mean of 0.15 eV (1.3%) and at most 0.5 eV, which passes the limit of 3% that was set beforehand. Radicals' aren't checked.", "On 16 measured polarisabilities (of hydrides, halides, three metallocenes and OsO4), ωB97M-V is off by a mean of 0.31 Å³ (3.6%), which passes the limit of 6% that was set beforehand, as do its trends. It had no case like this one, so this counts as unchecked."], "vertical_ionisation_energy_eV": {"ωB97M-V": 8.71, "PBE0-D3(BJ)": 8.93, "r²SCAN-D4": 8.99, "B2GP-PLYP-D3(BJ)": 8.85, "CCSD(T)": 8.92}, "Hartree–Fock_orbitals_[binding_eV,kinetic_eV,electrons]": [[9.6, 17.4, 2, "moved to the ionisation energy"], [10.8, 22.0, 1], [11.6, 25.2, 1], [13.8, 27.6, 2], [14.2, 30.3, 1], [14.4, 30.1, 1], [15.1, 25.4, 1], [15.8, 25.3, 1], [16.9, 23.8, 2], [17.7, 19.2, 1], [20.7, 20.8, 1], [23.4, 32.2, 1], [24.2, 27.4, 1], [28.3, 32.7, 2], [305.6, 435.9, 4]], "BEB_cross_section_Å²": {"10 eV": 0.336, "12 eV": 0.951, "15 eV": 2.04, "20 eV": 4.16, "30 eV": 7.08, "50 eV": 9.19, "70 eV": 9.43, "100 eV": 8.92, "200 eV": 6.79, "500 eV": 3.85, "1000 eV": 2.3}, "its_peak": {"eV": 65, "Å²": 9.45}, "BEB_rate_coefficient_for_Maxwellian_electrons_m³_per_s": {"kT = 2 eV": {"value": 4.6e-16, "with_the_methods'_highest_and_lowest_ionisation_energies": [4e-16, 4.6e-16]}, "kT = 3 eV": {"value": 3e-15, "with_the_methods'_highest_and_lowest_ionisation_energies": [2.7e-15, 3e-15]}, "kT = 5 eV": {"value": 1.6e-14, "with_the_methods'_highest_and_lowest_ionisation_energies": [1.5e-14, 1.6e-14]}, "kT = 10 eV": {"value": 7.4e-14, "with_the_methods'_highest_and_lowest_ionisation_energies": [7.2e-14, 7.4e-14]}}, "on_G₀W₀'s_levels": {"G₀W₀_levels_[binding_eV,kinetic_eV,electrons,make-up]": [[9.1, 17.5, 2, "92% P 3p"], [10.6, 24.0, 1, "42% P 3p, 30% C 2p"], [11.3, 25.7, 1, "40% P 3p, 37% C 2p"], [13.2, 28.2, 2, "52% C 2p, 44% H 1s"], [13.6, 30.7, 2, "69% C 2p, 23% H 1s"], [14.4, 26.1, 1, "56% C 2p, 24% H 1s"], [14.9, 25.9, 1, "58% C 2p, 25% H 1s"], [15.9, 24.2, 2, "64% C 2p, 30% H 1s"], [16.8, 18.8, 1, "43% C 2p, 41% P 3s"], [18.2, 20.9, 1, "44% P 3s, 28% C 2p"], [21.1, 32.1, 1, "37% C 2s, 31% H 1s"], [21.3, 28.7, 1, "32% C 2s, 25% H 1s"], [24.7, 33.3, 2, "58% C 2s, 26% H 1s"], [279.7, 435.5, 4, "99% C 1s", "DFT's"]], "BEB_cross_section_Å²": {"10 eV": 0.218, "12 eV": 0.826, "15 eV": 2.02, "20 eV": 4.36, "30 eV": 7.55, "50 eV": 9.76, "70 eV": 9.98, "100 eV": 9.43, "200 eV": 7.16, "500 eV": 4.05, "1000 eV": 2.42}, "its_peak": {"eV": 64, "Å²": 10.0}, "BEB_rate_coefficient_for_Maxwellian_electrons_m³_per_s": {"kT = 2 eV": 4e-16, "kT = 3 eV": 2.8e-15, "kT = 5 eV": 1.6e-14, "kT = 10 eV": 7.8e-14}, "agreement": "Its first level, at 9.06 eV, is 4% above ωB97M-V's vertical ionisation energy without its spin–orbit shift. Its peak is 6% above that on Hartree–Fock's levels, and its rate at kT = 3 eV is 5% below theirs."}, "in_ωB97M-V": {"dipole_moment_D": 1.46, "mean_polarisability_Å³": 8.02}, "atoms_in_ωB97X-D3(BJ)_Å": "P 0.000 0.000 0.000; C 2.368 -1.355 0.698; C 1.835 -0.045 0.105; H 2.062 -2.212 0.093; H 3.460 -1.345 0.744; H 1.988 -1.510 1.710; H 2.166 0.808 0.708; H 2.241 0.109 -0.902", "run_times": ["ωB97X-D3(BJ) relaxations of a neutral species, with its vibrations, and its single points in four functionals and with spin–orbit coupling, and its ions at that structure, its Hartree–Fock orbitals and its dipole in small fields, in PySCF (8 atoms): 290 s on 4 vCPUs (AMD EPYC).", "ωB97X-D3(BJ) single points of a neutral and its cation, with the neutral's Hartree–Fock orbitals and G0W0 levels, in PySCF (8 atoms): 26 s on 4 vCPUs (AMD EPYC)."]}